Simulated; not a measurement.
{"formula": "V6ZnAl5", "space_group": "Immm", "property": "magnetic moments under pressure", "method": {"name": "r²SCAN, from cells of slightly less and more volume with the shape and atoms relaxed, at 0 K", "program": "dft", "known_error": "In our tests of r²SCAN on three strongly magnetic metals, the net moment's fall with pressure was within 12% of the measured one in two of them, but three times too small in YFe₂, and in 29 crystals whose d ln m/d ln V was 1 or more, another meta-GGA found no magnetic order in half, and typically differed by a factor of two in the rest."}, "notes": ["r²SCAN can give V, Cr or Mn moments that are too large, or that the real metal lacks, and may then make it far too soft. In one test, on ten metals in which a third or more of the atoms were of those elements and had at least 1 μB, three bulk moduli were 24 to 43% below the measured ones, and the rest within 18%.", "The remaining notes are on the crystal's structure and ground state.", "r²SCAN can give a metal moments that are too large, or that the real one lacks, and can choose the wrong order.", "r²SCAN's large moments on V made several metals' volumes over 5% too large in our tests."], "structure": {"cell": {"a": 4.102, "b": 8.071, "c": 10.557}, "sites": [["V", "4g", 0, 0.2595, 0], ["V", "8l", 0, 0.2458, 0.332], ["Zn", "2b", 0, 0.5, 0.5], ["Al", "2c", 0.5, 0.5, 0], ["Al", "4i", 0, 0, 0.1581], ["Al", "4j", 0.5, 0, 0.3287]], "relaxed_in": "r²SCAN", "starting_structure": "a calculated one from the Alexandria database"}, "values": {"log_moment_slope_with_log_volume": 1.99, "hydrostatic_bulk_modulus_GPa": 114}, "ground_state": {"method": "r²SCAN", "program": "dft", "energy_above_hull_meV_per_atom": 10, "magnetic_order": "antiferromagnetic"}, "notes_on_the_results": {"notes": ["With 2% less and more volume (steps of 0.02 in ln V), and the shape and atoms relaxed, in the same magnetic order, the pressure changes by +2.36 and −2.20 GPa, which is a bulk modulus of 114 GPa. Each 1% of volume changes a by 0.41%, b by 0.21% and c by 0.38%.", "The integral of the spin density's size, which is 1.11 μB per atom, changes by −4.16% when squeezed and by +3.79% when stretched, so d ln m/d ln V is 1.99."]}, "run_times": {"this_property": ["r²SCAN relaxation in a fixed cell, 8 runs (12 atoms, 540 k-points, spin-polarised): from 32 s (1 step) to 71 s (4 steps) on 16 vCPUs (AMD EPYC), summing to 6.2 min."]}}